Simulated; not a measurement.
{"formula": "Cu2CoSnS4", "space_group": "I-42m", "property": "a magnetic insulator's quasiparticle gap, and each spin's band edges", "method": {"name": "spin-polarised G₀W₀, starting from the crystal as relaxed in r²SCAN", "program": "VASP 6.6.1; our DFT code", "settings": {"start": "HSE06"}, "as_run": ["G₀W₀ from HSE06, by VASP, on its structure and magnetic order from r²SCAN, with the screening's full dependence on frequency and without spin–orbit coupling or phonons.", "The shifts are those of like states in self-consistent r²SCAN+U, at the edges' k-points and others near them in energy. That run has a U of 4 eV, starts from the collinear filling of the d orbitals, and tries no other."], "by_quantity": ["band gap, least direct gap: G₀W₀ from HSE06", "band gap: G₀W₀ from HSE06 with spin–orbit coupling"], "spin_orbit_shift_from": {"band gap": "r²SCAN+U"}, "in_general": "One step of many-body perturbation theory corrects each spin's band edges, in the ground state's magnetic order. Multiplets and phonons are left out, as is spin–orbit coupling unless named. Against 15 magnets' measured, mostly optical gaps, G₀W₀ from r²SCAN missed by 0.35 eV on average. From HSE06 it was near for Mn²⁺, and otherwise 0.8–1.8 eV too wide. In one more, nearly gapless in r²SCAN, both were far too narrow. VASP calculates every self-energy. Our own scripts extrapolate its results in mesh and basis, carry the basis's effect from state to state by a fit, interpolate between k-points, and add spin–orbit shifts from r²SCAN+U, or else PBEsol+U.", "caveats": ["In tests on several magnets, a second GW code with other pseudopotentials gave gaps up to 0.6 eV wider or narrower, which the stated numerical error doesn't cover."]}, "caution": "Some of these results are doubtful; see the notes after them.", "values": {"band_gap_by_G₀W₀_from_HSE06_in_eV": 1.44, "least_direct_gap_within_one_spin_by_G₀W₀_from_HSE06_in_eV": 1.46, "splitting_of_the_conduction_edge_between_the_spins_by_G₀W₀_from_HSE06_in_eV": 0, "splitting_of_the_valence_edge_between_the_spins_by_G₀W₀_from_HSE06_in_eV": 0, "edges_in_opposite_spins_by_G₀W₀_from_HSE06": false, "band_gap_of_the_HSE06_run_from_which_G₀W₀_starts_in_eV": 1.54, "margin_from_the_conduction_edge_up_to_the_lowest_empty_d_level_by_G₀W₀_from_HSE06_in_eV": 0.58, "band_gap_by_G₀W₀_from_HSE06_with_spin–orbit_coupling_in_eV": 1.43, "splitting_of_the_conduction_edge_between_the_spins_by_G₀W₀_from_HSE06_with_spin–orbit_coupling_in_eV": 0, "margin_from_the_conduction_edge_up_to_the_lowest_empty_d_level_by_G₀W₀_from_HSE06_with_spin–orbit_coupling_in_eV": 0.59}, "structure": {"cell": {"a": 5.382, "c": 10.712}, "sites": [["Cu", "4d", 0, 0.5, 0.25], ["Co", "2a", 0, 0, 0], ["Sn", "2b", 0, 0, 0.5], ["S", "8i", 0.2369, 0.2369, 0.1315]], "relaxed_in": "r²SCAN", "starting_structure": "a measured one from the Crystallography Open Database"}, "notes_on_the_results": {"notes": ["G₀W₀ from HSE06, by VASP, on its structure and magnetic order from r²SCAN, with the screening's full dependence on frequency and without spin–orbit coupling or phonons.", "Band gap by G₀W₀: 1.44 eV, indirect. The least direct gap is 1.46 eV. That is in the zone of the magnetic cell, which is twice as large as the crystal's primitive cell and folds its bands. Other k-points, in another valley or along a flat band, lie so near an edge in energy that whether the gap is direct is too close to tell. In r²SCAN the conduction-band bottom lies elsewhere.", "By their charge within the atoms' spheres, the states at the top are 35% Cu d and 33% S p, and those at the bottom 20% S p, 18% S s and 12% Sn s. At the k-points that were calculated, the lowest empty level with 35% or more of its charge in d orbitals lies 0.58 eV above the bottom. It has 55% in them, with most on Co. In HSE06 that margin is 0.59 eV. In these runs HSE06's own gap is 1.54 eV. The electrons' permittivity ε∞, in the RPA on HSE06's orbitals, is 6.9 on the finest mesh, and 7.5 on the one before. The quasiparticles' weights Z are 0.74 at the top and 0.78 at the bottom.", "Convergence: meshes of 3 and 8 k-points, with the screening and the empty bands cut off at 100 eV, put the two edge states 1.42 eV apart. Extrapolating the mesh changes that by 0.00 eV, and extrapolating the basis by +0.02 eV. These steps are numerical, and only their sum is G₀W₀'s gap. The basis's effect was found by G₀W₀ from r²SCAN+U on a coarse mesh, in the chemical cell with parallel spins, with cutoffs of up to 360 eV, and carried to these states by a fit on their orbitals. The gap's numerical error is about ±0.16 eV, mostly from the basis.", "With spin–orbit coupling and the spins along c, the gap is 1.43 eV and the lowest empty d level lies 0.59 eV above the bottom. The shifts are those of like states in self-consistent r²SCAN+U, at the edges' k-points and others near them in energy. That run has a U of 4 eV, starts from the collinear filling of the d orbitals, and tries no other."], "on_the_method": {"caveats": ["Its least direct gap is in the zone of its magnetic cell, which is larger than the crystal's primitive cell and folds its bands, so an indirect gap can appear direct.", "The gap's numerical error is about ±0.16 eV, mostly from the basis."], "uncertainty_of_the_calculation": {"band gap": "0.16 eV"}}}, "run_times": {"this_calculation": ["Our DFT code, r²SCAN single point with band energies (16 atoms, 128 k-points, bands at 1 k-point, spin-polarised): 22 s on 16 vCPUs (AMD EPYC)."]}}